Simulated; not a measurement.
{"material": "amorphous Al₀.₈Sc₀.₂O₁.₅ on GaN", "family": "amorphous insulators on GaN and silicon carbide", "design": {"channel": "GaN", "host": "Al", "guest": "Sc", "share": 0.2, "nitrogen": 0}, "what": "one periodic stack of amorphous Al₀.₈Sc₀.₂O₁.₅ and GaN(0001), with two interfaces", "formula": "Al40Ga120Sc10H18N120O84", "method": "Quenched from the melt with the learned potential PET-MAD, and partly relaxed in r²SCAN with the channel's inner planes held. The barriers use this stack's line-up, HSE06 edges for the channel, and dielectric-dependent PBE0 edges for the vibrating glass. The channel is two mirrored halves, whose backs are capped with hydrogen and face each other across a gap.", "check_against_measurements": {"summary": "Barriers for holes were compared with 18 photoemission values from three groups, mostly of simple oxides on GaN. A change of insulator within one group's values was 0.63 eV off, against 1.03 eV for predicting no change, but among the metal oxides alone it was hardly better than predicting no change. Barriers for electrons failed the same check (1.6 eV off, no better than no change), and oxynitrides, the interface's own dipole and the other properties are unchecked.", "properties": {"barrier for holes": {"bar": "missed, with an error in a change of 0.63 eV, where 0.5 was allowed and predicting no change gives 1.03", "least_change_taken_as_resolved": "0.65 eV"}}, "failed": {"barrier for electrons": "an error in a change of 1.63 eV, against a bar of 0.50 and 1.60 for predicting no change"}}, "known_limit": "Against 12 measured cases on GaN and SiC, ten of this method's conduction edges were within about 0.8 eV, as often high as low. MgO's was about 3 eV too low, and that of an oxide of Al and Ti 1.5 eV too high. So a change in the barrier for electrons between insulators was no better than predicting none.", "caveats": ["By our own rule, a cell is partly crystallised if its cations' strongest Bragg peak is over half a perfect crystal's. Glassy ones have 0.15 to 0.4 of it, and some lie between.", "The hybrid's gaps of these glasses can miss those of real films by about 2 eV either way. Silica's is 9.9 eV against a measured 8.9 (Afanas'ev and Stesmans, 2000), and MgO's barriers on GaN are 2.3 eV for holes and 0.1 for electrons, against a measured 1.2 and 2.8 (Supardan and colleagues, 2019)."], "against_photoemission": "This very pair wasn't compared. In the check's Al₂O₃ on GaN, the insulator's conduction edge over the channel's valence edge is 0.13 eV above the median of 3 series of measurements (whose values span 0.8 eV), and the barrier for holes is within 0.1 eV of the median of 2 series of measurements (whose values span 0.8 eV). This design may miss by another amount.", "quench_ps": 13.8, "partly_crystallised": false, "strongest_bragg_peak_of_the_cations": 0.218, "barriers_ev": {"electrons": 3.253, "holes": 0.573}, "r2scan_gap_at_one_k_point_ev": 1.569, "largest_force_left_ev_angstrom": 0.099, "structure_from_learned_potential": {"lattice_angstrom": [[9.567, 5.524, 0.0], [-9.567, 5.524, 0.0], [0.0, 0.0, 45.684]], "sites_fractional": [["Ga", 0.0029, 0.4942, 0.6146], ["Ga", 0.1661, 0.8253, 0.6127], ["Ga", 0.006, 0.9954, 0.614], ["Ga", 0.1612, 0.3259, 0.6155], ["Ga", 0.3391, 0.671, 0.6135], ["Ga", 0.3347, 0.1661, 0.612], ["Ga", 0.5012, 0.4969, 0.6079], ["Ga", 0.6669, 0.8357, 0.6137], ["Ga", 0.5026, 0.0063, 0.6132], ["Ga", 0.6716, 0.3367, 0.6155], ["Ga", 0.8364, 0.6677, 0.6161], ["Ga", 0.8348, 0.1632, 0.613], ["N", 0.1686, 0.6602, 0.5996], ["N", 0.332, 0.9967, 0.6003], ["N", 0.1683, 0.1659, 0.5995], ["N", 0.3321, 0.497, 0.6021], ["N", 0.5009, 0.8374, 0.5991], ["N", 0.5024, 0.3322, 0.5987], ["N", 0.6667, 0.6667, 0.601], ["N", 0.8384, 0.9968, 0.6007], ["N", 0.6713, 0.1703, 0.5995], ["N", 0.8386, 0.5019, 0.6016], ["N", 0.0025, 0.83, 0.599], ["N", 0.9999, 0.329, 0.5997], ["Ga", 0.1663, 0.6655, 0.557], ["Ga", 0.333, 0.999, 0.557], ["Ga", 0.1664, 0.1664, 0.5571], ["Ga", 0.3314, 0.4992, 0.5571], ["Ga", 0.4999, 0.8342, 0.5568], ["Ga", 0.5007, 0.332, 0.5561], ["Ga", 0.6687, 0.6683, 0.557], ["Ga", 0.8347, 0.9999, 0.5574], ["Ga", 0.6675, 0.1676, 0.5571], ["Ga", 0.8343, 0.5004, 0.5582], ["Ga", 0.0003, 0.833, 0.557], ["Ga", 0.9999, 0.333, 0.5572], ["N", 0.0, 0.5, 0.5433], ["N", 0.1667, 0.8333, 0.5433], ["N", 0.0, 0.0, 0.5433], ["N", 0.1667, 0.3333, 0.5433], ["N", 0.3333, 0.6667, 0.5433], ["N", 0.3333, 0.1667, 0.5433], ["N", 0.5, 0.5, 0.5433], ["N", 0.6667, 0.8333, 0.5433], ["N", 0.5, 0.0, 0.5433], ["N", 0.6667, 0.3333, 0.5433], ["N", 0.8333, 0.6667, 0.5433], ["N", 0.8333, 0.1667, 0.5433], ["Ga", 0.0, 0.5, 0.5005], ["Ga", 0.1667, 0.8333, 0.5005], ["Ga", 0.0, 0.0, 0.5005], ["Ga", 0.1667, 0.3333, 0.5005], ["Ga", 0.3333, 0.6667, 0.5005], ["Ga", 0.3333, 0.1667, 0.5005], ["Ga", 0.5, 0.5, 0.5005], ["Ga", 0.6667, 0.8333, 0.5005], ["Ga", 0.5, 0.0, 0.5005], ["Ga", 0.6667, 0.3333, 0.5005], ["Ga", 0.8333, 0.6667, 0.5005], ["Ga", 0.8333, 0.1667, 0.5005], ["N", 0.1667, 0.6667, 0.4864], ["N", 0.3333, 1.0, 0.4864], ["N", 0.1667, 0.1667, 0.4864], ["N", 0.3333, 0.5, 0.4864], ["N", 0.5, 0.8333, 0.4864], ["N", 0.5, 0.3333, 0.4864], ["N", 0.6667, 0.6667, 0.4864], ["N", 0.8333, 1.0, 0.4864], ["N", 0.6667, 0.1667, 0.4864], ["N", 0.8333, 0.5, 0.4864], ["N", 0.0, 0.8333, 0.4864], ["N", 1.0, 0.3333, 0.4864], ["Ga", 0.1667, 0.6667, 0.4436], ["Ga", 0.3333, 1.0, 0.4436], ["Ga", 0.1667, 0.1667, 0.4436], ["Ga", 0.3333, 0.5, 0.4436], ["Ga", 0.5, 0.8333, 0.4436], ["Ga", 0.5, 0.3333, 0.4436], ["Ga", 0.6667, 0.6667, 0.4436], ["Ga", 0.8333, 1.0, 0.4436], ["Ga", 0.6667, 0.1667, 0.4436], ["Ga", 0.8333, 0.5, 0.4436], ["Ga", 0.0, 0.8333, 0.4436], ["Ga", 1.0, 0.3333, 0.4436], ["N", 0.0, 0.5, 0.4296], ["N", 0.1667, 0.8333, 0.4296], ["N", 0.0, 0.0, 0.4296], ["N", 0.1667, 0.3333, 0.4296], ["N", 0.3333, 0.6667, 0.4296], ["N", 0.3333, 0.1667, 0.4296], ["N", 0.5, 0.5, 0.4296], ["N", 0.6667, 0.8333, 0.4296], ["N", 0.5, 0.0, 0.4296], ["N", 0.6667, 0.3333, 0.4296], ["N", 0.8333, 0.6667, 0.4296], ["N", 0.8333, 0.1667, 0.4296], ["Ga", 0.0, 0.5, 0.3868], ["Ga", 0.1667, 0.8333, 0.3868], ["Ga", 0.0, 0.0, 0.3868], ["Ga", 0.1667, 0.3333, 0.3868], ["Ga", 0.3333, 0.6667, 0.3868], ["Ga", 0.3333, 0.1667, 0.3868], ["Ga", 0.5, 0.5, 0.3868], ["Ga", 0.6667, 0.8333, 0.3868], ["Ga", 0.5, 0.0, 0.3868], ["Ga", 0.6667, 0.3333, 0.3868], ["Ga", 0.8333, 0.6667, 0.3868], ["Ga", 0.8333, 0.1667, 0.3868], ["N", 0.1667, 0.6667, 0.3727], ["N", 0.3333, 1.0, 0.3727], ["N", 0.1667, 0.1667, 0.3727], ["N", 0.3333, 0.5, 0.3727], ["N", 0.5, 0.8333, 0.3727], ["N", 0.5, 0.3333, 0.3727], ["N", 0.6667, 0.6667, 0.3727], ["N", 0.8333, 1.0, 0.3727], ["N", 0.6667, 0.1667, 0.3727], ["N", 0.8333, 0.5, 0.3727], ["N", 0.0, 0.8333, 0.3727], ["N", 1.0, 0.3333, 0.3727], ["H", 0.3333, 1.0, 0.3504], ["H", 0.1667, 0.1667, 0.3504], ["H", 0.3333, 0.5, 0.3504], ["H", 0.5, 0.8333, 0.3504], ["H", 0.6667, 0.6667, 0.3504], ["H", 0.6667, 0.1667, 0.3504], ["H", 0.8333, 0.5, 0.3504], ["H", 0.0, 0.8333, 0.3504], ["H", 1.0, 0.3333, 0.3504], ["Ga", 0.0015, 0.5015, 0.0007], ["Ga", 0.1704, 0.8325, 0.0013], ["Ga", 0.0071, 0.0, 0.0022], ["Ga", 0.1752, 0.3392, 0.0008], ["Ga", 0.3359, 0.6728, 1.0], ["Ga", 0.342, 0.1691, 0.0008], ["Ga", 0.5048, 0.5022, 0.9976], ["Ga", 0.6662, 0.8315, 0.9976], ["Ga", 0.5074, 0.0059, 0.0026], ["Ga", 0.6748, 0.3382, 0.0007], ["Ga", 0.8337, 0.6643, 0.9987], ["Ga", 0.8397, 0.1687, 0.9985], ["N", 0.1686, 0.6669, 0.0148], ["N", 0.3367, 0.0008, 0.0149], ["N", 0.1753, 0.1711, 0.0147], ["N", 0.3398, 0.5068, 0.013], ["N", 0.5041, 0.8366, 0.0143], ["N", 0.5051, 0.3365, 0.0136], ["N", 0.6681, 0.6678, 0.0131], ["N", 0.8356, 0.9974, 0.0128], ["N", 0.6759, 0.1711, 0.0145], ["N", 0.8369, 0.5018, 0.0151], ["N", 0.0016, 0.8308, 0.0139], ["N", 0.0062, 0.3363, 0.0138], ["Ga", 0.167, 0.6664, 0.0572], ["Ga", 0.3335, 1.0, 0.0574], ["Ga", 0.1681, 0.1676, 0.0573], ["Ga", 0.3348, 0.5013, 0.0563], ["Ga", 0.501, 0.8333, 0.0569], ["Ga", 0.5009, 0.3344, 0.0566], ["Ga", 0.6668, 0.6669, 0.0559], ["Ga", 0.8325, 0.9992, 0.0561], ["Ga", 0.6688, 0.1679, 0.0571], ["Ga", 0.8338, 0.5006, 0.0571], ["Ga", 0.9994, 0.832, 0.0569], ["Ga", 0.0005, 0.3336, 0.0566], ["N", 0.0, 0.5, 0.0709], ["N", 0.1667, 0.8333, 0.0709], ["N", 0.0, 0.0, 0.0709], ["N", 0.1667, 0.3333, 0.0709], ["N", 0.3333, 0.6667, 0.0709], ["N", 0.3333, 0.1667, 0.0709], ["N", 0.5, 0.5, 0.0709], ["N", 0.6667, 0.8333, 0.0709], ["N", 0.5, 0.0, 0.0709], ["N", 0.6667, 0.3333, 0.0709], ["N", 0.8333, 0.6667, 0.0709], ["N", 0.8333, 0.1667, 0.0709], ["Ga", 0.0, 0.5, 0.1137], ["Ga", 0.1667, 0.8333, 0.1137], ["Ga", 0.0, 0.0, 0.1137], ["Ga", 0.1667, 0.3333, 0.1137], ["Ga", 0.3333, 0.6667, 0.1137], ["Ga", 0.3333, 0.1667, 0.1137], ["Ga", 0.5, 0.5, 0.1137], ["Ga", 0.6667, 0.8333, 0.1137], ["Ga", 0.5, 0.0, 0.1137], ["Ga", 0.6667, 0.3333, 0.1137], ["Ga", 0.8333, 0.6667, 0.1137], ["Ga", 0.8333, 0.1667, 0.1137], ["N", 0.1667, 0.6667, 0.1277], ["N", 0.3333, 1.0, 0.1277], ["N", 0.1667, 0.1667, 0.1277], ["N", 0.3333, 0.5, 0.1277], ["N", 0.5, 0.8333, 0.1277], ["N", 0.5, 0.3333, 0.1277], ["N", 0.6667, 0.6667, 0.1277], ["N", 0.8333, 1.0, 0.1277], ["N", 0.6667, 0.1667, 0.1277], ["N", 0.8333, 0.5, 0.1277], ["N", 0.0, 0.8333, 0.1277], ["N", 1.0, 0.3333, 0.1277], ["Ga", 0.1667, 0.6667, 0.1706], ["Ga", 0.3333, 1.0, 0.1706], ["Ga", 0.1667, 0.1667, 0.1706], ["Ga", 0.3333, 0.5, 0.1706], ["Ga", 0.5, 0.8333, 0.1706], ["Ga", 0.5, 0.3333, 0.1706], ["Ga", 0.6667, 0.6667, 0.1706], ["Ga", 0.8333, 1.0, 0.1706], ["Ga", 0.6667, 0.1667, 0.1706], ["Ga", 0.8333, 0.5, 0.1706], ["Ga", 0.0, 0.8333, 0.1706], ["Ga", 1.0, 0.3333, 0.1706], ["N", 0.0, 0.5, 0.1846], ["N", 0.1667, 0.8333, 0.1846], ["N", 0.0, 0.0, 0.1846], ["N", 0.1667, 0.3333, 0.1846], ["N", 0.3333, 0.6667, 0.1846], ["N", 0.3333, 0.1667, 0.1846], ["N", 0.5, 0.5, 0.1846], ["N", 0.6667, 0.8333, 0.1846], ["N", 0.5, 0.0, 0.1846], ["N", 0.6667, 0.3333, 0.1846], ["N", 0.8333, 0.6667, 0.1846], ["N", 0.8333, 0.1667, 0.1846], ["Ga", 0.0, 0.5, 0.2274], ["Ga", 0.1667, 0.8333, 0.2274], ["Ga", 0.0, 0.0, 0.2274], ["Ga", 0.1667, 0.3333, 0.2274], ["Ga", 0.3333, 0.6667, 0.2274], ["Ga", 0.3333, 0.1667, 0.2274], ["Ga", 0.5, 0.5, 0.2274], ["Ga", 0.6667, 0.8333, 0.2274], ["Ga", 0.5, 0.0, 0.2274], ["Ga", 0.6667, 0.3333, 0.2274], ["Ga", 0.8333, 0.6667, 0.2274], ["Ga", 0.8333, 0.1667, 0.2274], ["N", 0.1667, 0.6667, 0.2414], ["N", 0.3333, 1.0, 0.2414], ["N", 0.1667, 0.1667, 0.2414], ["N", 0.3333, 0.5, 0.2414], ["N", 0.5, 0.8333, 0.2414], ["N", 0.5, 0.3333, 0.2414], ["N", 0.6667, 0.6667, 0.2414], ["N", 0.8333, 1.0, 0.2414], ["N", 0.6667, 0.1667, 0.2414], ["N", 0.8333, 0.5, 0.2414], ["N", 0.0, 0.8333, 0.2414], ["N", 1.0, 0.3333, 0.2414], ["H", 0.3333, 1.0, 0.2637], ["H", 0.1667, 0.1667, 0.2637], ["H", 0.3333, 0.5, 0.2637], ["H", 0.5, 0.8333, 0.2637], ["H", 0.6667, 0.6667, 0.2637], ["H", 0.6667, 0.1667, 0.2637], ["H", 0.8333, 0.5, 0.2637], ["H", 0.0, 0.8333, 0.2637], ["H", 1.0, 0.3333, 0.2637], ["O", 0.0297, 0.8052, 0.7058], ["Al", 0.333, 0.3866, 0.8757], ["Al", 0.9669, 0.3021, 0.6755], ["O", 0.2809, 0.51, 0.8541], ["O", 0.3776, 0.5091, 0.9065], ["O", 0.251, 0.9987, 0.8386], ["O", 0.1851, 0.9629, 0.775], ["O", 0.9707, 0.2741, 0.8683], ["O", 0.3412, 0.6921, 0.6543], ["O", 0.8475, 0.3655, 0.9116], ["O", 0.5283, 0.0605, 0.6532], ["O", 0.7101, 0.3991, 0.8566], ["O", 0.3256, 0.7152, 0.9605], ["O", 0.7366, 0.0717, 0.8962], ["O", 0.2737, 0.7713, 0.8666], ["O", 0.8122, 0.8895, 0.7837], ["Al", 0.3916, 0.392, 0.7622], ["O", 0.1448, 0.9802, 0.9103], ["O", 0.1938, 0.6148, 0.9099], ["Al", 0.0169, 0.824, 0.6679], ["Sc", 0.9813, 0.1387, 0.8366], ["O", 0.8266, 0.1563, 0.6543], ["O", 0.4649, 0.7417, 0.7509], ["Al", 0.8275, 0.966, 0.7486], ["O", 0.5953, 0.7439, 0.8927], ["Al", 0.4258, 0.7514, 0.7917], ["Al", 0.1719, 0.6441, 0.6691], ["O", 0.1832, 0.6531, 0.7062], ["O", 0.0002, 0.5336, 0.961], ["O", 0.6354, 0.8662, 0.6517], ["O", 0.0109, 0.0532, 0.7501], ["Al", 0.1942, 0.0019, 0.9468], ["O", 0.2495, 0.384, 0.7424], ["Al", 0.4082, 0.1215, 0.7371], ["O", 0.005, 0.3697, 0.758], ["O", 0.7057, 0.529, 0.8095], ["Al", 0.0664, 0.9121, 0.8409], ["Al", 0.6598, 0.0267, 0.6685], ["O", 0.1887, 0.2337, 0.859], ["O", 0.8532, 0.7131, 0.654], ["Al", 0.938, 0.3529, 0.794], ["O", 0.1237, 0.2757, 0.6545], ["O", 0.1754, 0.8425, 0.9601], ["O", 0.4969, 0.2283, 0.8153], ["Al", 0.989, 0.8169, 0.9015], ["O", 0.8815, 0.1713, 0.96], ["Al", 0.686, 0.8639, 0.8103], ["O", 0.0421, 0.4762, 0.6547], ["Al", 0.1053, 0.6652, 0.8826], ["O", 0.3593, 0.2212, 0.7579], ["Sc", 0.199, 0.5367, 0.7521], ["O", 0.4644, 0.8823, 0.9105], ["Al", 0.3858, 0.5171, 0.8214], ["O", 0.3623, 0.1428, 0.9587], ["O", 0.3439, 0.1819, 0.6527], ["O", 0.0592, 0.3355, 0.8161], ["O", 0.0608, 0.0363, 0.8123], ["Al", 0.8662, 0.2654, 0.7333], ["O", 0.759, 0.3455, 0.7479], ["Al", 0.9994, 0.9162, 0.7802], ["O", 0.9135, 0.7401, 0.7601], ["O", 0.0096, 0.7586, 0.8663], ["Al", 0.5804, 0.3942, 0.8323], ["O", 0.7883, 0.2014, 0.8037], ["Al", 0.5352, 0.1757, 0.9455], ["Al", 0.3362, 0.3914, 0.9357], ["O", 0.7054, 0.4975, 0.9131], ["O", 0.679, 0.3287, 0.9602], ["O", 0.4867, 0.4864, 0.9574], ["Al", 0.1498, 0.6742, 0.9424], ["Sc", 0.8878, 0.5773, 0.8335], ["O", 0.4725, 0.448, 0.8501], ["Al", 0.1335, 0.1249, 0.8912], ["O", 0.8031, 0.6292, 0.9599], ["O", 0.5117, 0.0906, 0.7629], ["O", 0.5198, 0.0176, 0.8518], ["O", 0.1623, 0.7096, 0.7587], ["Al", 0.1832, 0.161, 0.6688], ["O", 0.7612, 0.0766, 0.7395], ["Al", 0.0274, 0.1653, 0.9495], ["Sc", 0.7743, 0.9119, 0.8845], ["Al", 0.4964, 0.7593, 0.6778], ["O", 0.0274, 0.5361, 0.8551], ["O", 0.9959, 0.9828, 0.8685], ["O", 0.2962, 0.2605, 0.9084], ["Sc", 0.2934, 0.1512, 0.8025], ["O", 0.0127, 0.6785, 0.9166], ["Sc", 0.6559, 0.6485, 0.9276], ["Al", 0.4928, 0.855, 0.947], ["O", 0.5622, 0.9216, 0.6978], ["Al", 0.3425, 0.9089, 0.8429], ["O", 0.0076, 0.1574, 0.912], ["O", 0.1856, 0.323, 0.9594], ["Al", 0.8916, 0.2325, 0.9028], ["O", 0.5258, 0.6994, 0.8161], ["O", 0.5331, 0.2305, 0.7066], ["O", 0.8311, 0.3172, 0.6971], ["Al", 0.8393, 0.5057, 0.9397], ["O", 0.0184, 0.7798, 0.8118], ["O", 0.1383, 0.7762, 0.6528], ["Al", 0.1774, 0.7938, 0.7246], ["O", 0.5843, 0.9251, 0.7908], ["O", 0.3535, 0.3691, 0.8], ["O", 0.7514, 0.8075, 0.7261], ["Al", 0.7163, 0.3738, 0.7119], ["Al", 0.125, 0.2109, 0.7294], ["O", 0.9221, 0.5031, 0.797], ["O", 0.0606, 0.9926, 0.6532], ["Al", 0.565, 0.0357, 0.8894], ["Al", 0.0934, 0.4241, 0.8496], ["O", 0.2905, 0.5724, 0.7916], ["Sc", 0.3825, 0.6833, 0.8889], ["O", 0.2095, 0.1585, 0.7048], ["O", 0.6181, 0.8068, 0.9579], ["O", 0.4948, 0.6301, 0.6973], ["Al", 0.8608, 0.7272, 0.7238], ["O", 0.6414, 0.3477, 0.6538], ["O", 0.7788, 0.9565, 0.8409], ["O", 0.7669, 0.5488, 0.7177], ["O", 0.838, 0.8105, 0.9128], ["O", 0.5619, 0.1837, 0.9065], ["Al", 0.6997, 0.3589, 0.8935], ["Al", 0.1674, 0.8069, 0.7894], ["Sc", 0.5924, 0.1111, 0.8054], ["Sc", 0.7794, 0.5246, 0.7695], ["O", 0.335, 0.9521, 0.7213], ["O", 0.0045, 0.2465, 0.709], ["O", 0.5556, 0.5335, 0.7537], ["O", 0.5264, 0.0209, 0.9614], ["Al", 0.501, 0.1992, 0.6689], ["Al", 0.5642, 0.669, 0.7323], ["O", 0.0601, 0.0312, 0.9623], ["Sc", 0.5416, 0.9538, 0.7421], ["O", 0.3248, 0.8332, 0.8068]]}, "structure_after_r2scan": {"lattice_angstrom": [[9.567, 5.524, 0.0], [-9.567, 5.524, 0.0], [0.0, 0.0, 45.684]], "sites_fractional": [["Ga", 0.9999, 0.494, 0.6149], ["Ga", 0.1631, 0.8254, 0.6132], ["Ga", 0.0032, 0.9951, 0.6142], ["Ga", 0.1585, 0.3257, 0.6157], ["Ga", 0.3362, 0.6711, 0.6139], ["Ga", 0.3313, 0.1658, 0.6124], ["Ga", 0.4993, 0.4961, 0.6083], ["Ga", 0.6643, 0.8355, 0.6144], ["Ga", 0.4998, 0.006, 0.6136], ["Ga", 0.6682, 0.3358, 0.6157], ["Ga", 0.8335, 0.6674, 0.6164], ["Ga", 0.8319, 0.1632, 0.6136], ["N", 0.1659, 0.6603, 0.5997], ["N", 0.3293, 0.9965, 0.6004], ["N", 0.1655, 0.1654, 0.5994], ["N", 0.3301, 0.4972, 0.6021], ["N", 0.4986, 0.8373, 0.5993], ["N", 0.4993, 0.3312, 0.5986], ["N", 0.6643, 0.6669, 0.601], ["N", 0.8357, 0.9969, 0.6009], ["N", 0.6687, 0.1695, 0.5996], ["N", 0.8358, 0.5014, 0.6016], ["N", 0.0003, 0.8301, 0.5991], ["N", 0.9973, 0.329, 0.5998], ["Ga", 0.166, 0.6656, 0.5573], ["Ga", 0.3327, 0.9989, 0.5574], ["Ga", 0.1661, 0.1664, 0.5572], ["Ga", 0.3311, 0.4993, 0.5575], ["Ga", 0.4998, 0.8343, 0.5571], ["Ga", 0.5004, 0.332, 0.5563], ["Ga", 0.6684, 0.6684, 0.5573], ["Ga", 0.8344, 1.0, 0.5578], ["Ga", 0.6673, 0.1675, 0.5574], ["Ga", 0.8341, 0.5004, 0.5584], ["Ga", 0.0002, 0.8331, 0.5572], ["Ga", 0.9994, 0.3329, 0.5574], ["N", 0.0, 0.5, 0.5433], ["N", 0.1667, 0.8333, 0.5433], ["N", 0.0, 0.0, 0.5433], ["N", 0.1667, 0.3333, 0.5433], ["N", 0.3333, 0.6667, 0.5433], ["N", 0.3333, 0.1667, 0.5433], ["N", 0.5, 0.5, 0.5433], ["N", 0.6667, 0.8333, 0.5433], ["N", 0.5, 0.0, 0.5433], ["N", 0.6667, 0.3333, 0.5433], ["N", 0.8333, 0.6667, 0.5433], ["N", 0.8333, 0.1667, 0.5433], ["Ga", 0.0, 0.5, 0.5005], ["Ga", 0.1667, 0.8333, 0.5005], ["Ga", 0.0, 0.0, 0.5005], ["Ga", 0.1667, 0.3333, 0.5005], ["Ga", 0.3333, 0.6667, 0.5005], ["Ga", 0.3333, 0.1667, 0.5005], ["Ga", 0.5, 0.5, 0.5005], ["Ga", 0.6667, 0.8333, 0.5005], ["Ga", 0.5, 0.0, 0.5005], ["Ga", 0.6667, 0.3333, 0.5005], ["Ga", 0.8333, 0.6667, 0.5005], ["Ga", 0.8333, 0.1667, 0.5005], ["N", 0.1667, 0.6667, 0.4864], ["N", 0.3333, 1.0, 0.4864], ["N", 0.1667, 0.1667, 0.4864], ["N", 0.3333, 0.5, 0.4864], ["N", 0.5, 0.8333, 0.4864], ["N", 0.5, 0.3333, 0.4864], ["N", 0.6667, 0.6667, 0.4864], ["N", 0.8333, 1.0, 0.4864], ["N", 0.6667, 0.1667, 0.4864], ["N", 0.8333, 0.5, 0.4864], ["N", 0.0, 0.8333, 0.4864], ["N", 1.0, 0.3333, 0.4864], ["Ga", 0.1667, 0.6667, 0.4436], ["Ga", 0.3333, 1.0, 0.4436], ["Ga", 0.1667, 0.1667, 0.4436], ["Ga", 0.3333, 0.5, 0.4436], ["Ga", 0.5, 0.8333, 0.4436], ["Ga", 0.5, 0.3333, 0.4436], ["Ga", 0.6667, 0.6667, 0.4436], ["Ga", 0.8333, 1.0, 0.4436], ["Ga", 0.6667, 0.1667, 0.4436], ["Ga", 0.8333, 0.5, 0.4436], ["Ga", 0.0, 0.8333, 0.4436], ["Ga", 1.0, 0.3333, 0.4436], ["N", 0.0, 0.5, 0.4296], ["N", 0.1667, 0.8333, 0.4296], ["N", 0.0, 0.0, 0.4296], ["N", 0.1667, 0.3333, 0.4296], ["N", 0.3333, 0.6667, 0.4296], ["N", 0.3333, 0.1667, 0.4296], ["N", 0.5, 0.5, 0.4296], ["N", 0.6667, 0.8333, 0.4296], ["N", 0.5, 0.0, 0.4296], ["N", 0.6667, 0.3333, 0.4296], ["N", 0.8333, 0.6667, 0.4296], ["N", 0.8333, 0.1667, 0.4296], ["Ga", 0.0, 0.5, 0.3868], ["Ga", 0.1667, 0.8333, 0.3868], ["Ga", 0.0, 0.0, 0.3868], ["Ga", 0.1667, 0.3333, 0.3868], ["Ga", 0.3333, 0.6667, 0.3868], ["Ga", 0.3333, 0.1667, 0.3868], ["Ga", 0.5, 0.5, 0.3868], ["Ga", 0.6667, 0.8333, 0.3868], ["Ga", 0.5, 0.0, 0.3868], ["Ga", 0.6667, 0.3333, 0.3868], ["Ga", 0.8333, 0.6667, 0.3868], ["Ga", 0.8333, 0.1667, 0.3868], ["N", 0.1667, 0.6667, 0.3727], ["N", 0.3333, 1.0, 0.3727], ["N", 0.1667, 0.1667, 0.3727], ["N", 0.3333, 0.5, 0.3727], ["N", 0.5, 0.8333, 0.3727], ["N", 0.5, 0.3333, 0.3727], ["N", 0.6667, 0.6667, 0.3727], ["N", 0.8333, 1.0, 0.3727], ["N", 0.6667, 0.1667, 0.3727], ["N", 0.8333, 0.5, 0.3727], ["N", 0.0, 0.8333, 0.3727], ["N", 1.0, 0.3333, 0.3727], ["H", 0.3333, 1.0, 0.3504], ["H", 0.1667, 0.1667, 0.3504], ["H", 0.3333, 0.5, 0.3504], ["H", 0.5, 0.8333, 0.3504], ["H", 0.6667, 0.6667, 0.3504], ["H", 0.6667, 0.1667, 0.3504], ["H", 0.8333, 0.5, 0.3504], ["H", 0.0, 0.8333, 0.3504], ["H", 1.0, 0.3333, 0.3504], ["Ga", 0.9983, 0.5016, 0.0005], ["Ga", 0.1678, 0.8329, 0.001], ["Ga", 0.0035, 0.9999, 0.0021], ["Ga", 0.1722, 0.3388, 0.0007], ["Ga", 0.3326, 0.6726, 0.9997], ["Ga", 0.3385, 0.1688, 0.0006], ["Ga", 0.5015, 0.5019, 0.9971], ["Ga", 0.6623, 0.8309, 0.9975], ["Ga", 0.5042, 0.0054, 0.0024], ["Ga", 0.6713, 0.3376, 0.0004], ["Ga", 0.8301, 0.6638, 0.9987], ["Ga", 0.8366, 0.1682, 0.9991], ["N", 0.1659, 0.6673, 0.0148], ["N", 0.3343, 0.0011, 0.0148], ["N", 0.1724, 0.1708, 0.0147], ["N", 0.3371, 0.5067, 0.0129], ["N", 0.5008, 0.8365, 0.0143], ["N", 0.5019, 0.3363, 0.0134], ["N", 0.6646, 0.6673, 0.013], ["N", 0.8324, 0.9964, 0.0131], ["N", 0.6725, 0.1707, 0.0145], ["N", 0.8337, 0.5012, 0.015], ["N", 0.9991, 0.831, 0.0138], ["N", 0.0041, 0.337, 0.0139], ["Ga", 0.1666, 0.6664, 0.057], ["Ga", 0.3333, 0.0001, 0.0572], ["Ga", 0.168, 0.1677, 0.0571], ["Ga", 0.3345, 0.5014, 0.0561], ["Ga", 0.5005, 0.8333, 0.0567], ["Ga", 0.5005, 0.3344, 0.0563], ["Ga", 0.6663, 0.6668, 0.0557], ["Ga", 0.8321, 0.9988, 0.0561], ["Ga", 0.6683, 0.1678, 0.0569], ["Ga", 0.8334, 0.5004, 0.0569], ["Ga", 0.9991, 0.832, 0.0566], ["Ga", 0.0005, 0.334, 0.0565], ["N", 0.0, 0.5, 0.0709], ["N", 0.1667, 0.8333, 0.0709], ["N", 0.0, 0.0, 0.0709], ["N", 0.1667, 0.3333, 0.0709], ["N", 0.3333, 0.6667, 0.0709], ["N", 0.3333, 0.1667, 0.0709], ["N", 0.5, 0.5, 0.0709], ["N", 0.6667, 0.8333, 0.0709], ["N", 0.5, 0.0, 0.0709], ["N", 0.6667, 0.3333, 0.0709], ["N", 0.8333, 0.6667, 0.0709], ["N", 0.8333, 0.1667, 0.0709], ["Ga", 0.0, 0.5, 0.1137], ["Ga", 0.1667, 0.8333, 0.1137], ["Ga", 0.0, 0.0, 0.1137], ["Ga", 0.1667, 0.3333, 0.1137], ["Ga", 0.3333, 0.6667, 0.1137], ["Ga", 0.3333, 0.1667, 0.1137], ["Ga", 0.5, 0.5, 0.1137], ["Ga", 0.6667, 0.8333, 0.1137], ["Ga", 0.5, 0.0, 0.1137], ["Ga", 0.6667, 0.3333, 0.1137], ["Ga", 0.8333, 0.6667, 0.1137], ["Ga", 0.8333, 0.1667, 0.1137], ["N", 0.1667, 0.6667, 0.1277], ["N", 0.3333, 1.0, 0.1277], ["N", 0.1667, 0.1667, 0.1277], ["N", 0.3333, 0.5, 0.1277], ["N", 0.5, 0.8333, 0.1277], ["N", 0.5, 0.3333, 0.1277], ["N", 0.6667, 0.6667, 0.1277], ["N", 0.8333, 1.0, 0.1277], ["N", 0.6667, 0.1667, 0.1277], ["N", 0.8333, 0.5, 0.1277], ["N", 0.0, 0.8333, 0.1277], ["N", 1.0, 0.3333, 0.1277], ["Ga", 0.1667, 0.6667, 0.1706], ["Ga", 0.3333, 1.0, 0.1706], ["Ga", 0.1667, 0.1667, 0.1706], ["Ga", 0.3333, 0.5, 0.1706], ["Ga", 0.5, 0.8333, 0.1706], ["Ga", 0.5, 0.3333, 0.1706], ["Ga", 0.6667, 0.6667, 0.1706], ["Ga", 0.8333, 1.0, 0.1706], ["Ga", 0.6667, 0.1667, 0.1706], ["Ga", 0.8333, 0.5, 0.1706], ["Ga", 0.0, 0.8333, 0.1706], ["Ga", 1.0, 0.3333, 0.1706], ["N", 0.0, 0.5, 0.1846], ["N", 0.1667, 0.8333, 0.1846], ["N", 0.0, 0.0, 0.1846], ["N", 0.1667, 0.3333, 0.1846], ["N", 0.3333, 0.6667, 0.1846], ["N", 0.3333, 0.1667, 0.1846], ["N", 0.5, 0.5, 0.1846], ["N", 0.6667, 0.8333, 0.1846], ["N", 0.5, 0.0, 0.1846], ["N", 0.6667, 0.3333, 0.1846], ["N", 0.8333, 0.6667, 0.1846], ["N", 0.8333, 0.1667, 0.1846], ["Ga", 0.0, 0.5, 0.2274], ["Ga", 0.1667, 0.8333, 0.2274], ["Ga", 0.0, 0.0, 0.2274], ["Ga", 0.1667, 0.3333, 0.2274], ["Ga", 0.3333, 0.6667, 0.2274], ["Ga", 0.3333, 0.1667, 0.2274], ["Ga", 0.5, 0.5, 0.2274], ["Ga", 0.6667, 0.8333, 0.2274], ["Ga", 0.5, 0.0, 0.2274], ["Ga", 0.6667, 0.3333, 0.2274], ["Ga", 0.8333, 0.6667, 0.2274], ["Ga", 0.8333, 0.1667, 0.2274], ["N", 0.1667, 0.6667, 0.2414], ["N", 0.3333, 1.0, 0.2414], ["N", 0.1667, 0.1667, 0.2414], ["N", 0.3333, 0.5, 0.2414], ["N", 0.5, 0.8333, 0.2414], ["N", 0.5, 0.3333, 0.2414], ["N", 0.6667, 0.6667, 0.2414], ["N", 0.8333, 1.0, 0.2414], ["N", 0.6667, 0.1667, 0.2414], ["N", 0.8333, 0.5, 0.2414], ["N", 0.0, 0.8333, 0.2414], ["N", 1.0, 0.3333, 0.2414], ["H", 0.3333, 1.0, 0.2637], ["H", 0.1667, 0.1667, 0.2637], ["H", 0.3333, 0.5, 0.2637], ["H", 0.5, 0.8333, 0.2637], ["H", 0.6667, 0.6667, 0.2637], ["H", 0.6667, 0.1667, 0.2637], ["H", 0.8333, 0.5, 0.2637], ["H", 0.0, 0.8333, 0.2637], ["H", 1.0, 0.3333, 0.2637], ["O", 0.0194, 0.8041, 0.7062], ["Al", 0.3198, 0.3844, 0.8751], ["Al", 0.9562, 0.3027, 0.676], ["O", 0.2684, 0.5086, 0.8538], ["O", 0.3628, 0.5059, 0.9061], ["O", 0.2391, 0.9984, 0.8387], ["O", 0.1725, 0.9618, 0.7751], ["O", 0.9572, 0.2725, 0.8674], ["O", 0.3349, 0.6919, 0.6544], ["O", 0.8386, 0.3641, 0.9115], ["O", 0.5221, 0.0604, 0.6534], ["O", 0.6993, 0.3977, 0.8565], ["O", 0.3196, 0.7155, 0.9604], ["O", 0.7265, 0.0693, 0.8961], ["O", 0.2639, 0.7729, 0.8666], ["O", 0.7999, 0.8904, 0.7836], ["Al", 0.3786, 0.3895, 0.7621], ["O", 0.135, 0.9797, 0.9101], ["O", 0.1851, 0.6159, 0.9097], ["Al", 0.0105, 0.8237, 0.6685], ["Sc", 0.9656, 0.138, 0.8356], ["O", 0.8192, 0.1563, 0.6545], ["O", 0.45, 0.7383, 0.7508], ["Al", 0.8148, 0.9647, 0.7484], ["O", 0.5839, 0.7402, 0.8934], ["Al", 0.4118, 0.7498, 0.7917], ["Al", 0.1658, 0.6445, 0.6694], ["O", 0.174, 0.6532, 0.7064], ["O", 0.9945, 0.535, 0.9611], ["O", 0.63, 0.8657, 0.6522], ["O", 0.9983, 0.0526, 0.7498], ["Al", 0.1881, 0.0022, 0.9463], ["O", 0.237, 0.3825, 0.7423], ["Al", 0.3964, 0.1199, 0.7372], ["O", 0.9924, 0.3674, 0.758], ["O", 0.6945, 0.5283, 0.8096], ["Al", 0.0542, 0.9119, 0.8407], ["Al", 0.6527, 0.0261, 0.6692], ["O", 0.1757, 0.2325, 0.8586], ["O", 0.8479, 0.7127, 0.6541], ["Al", 0.9249, 0.3501, 0.7938], ["O", 0.1176, 0.2755, 0.6544], ["O", 0.1701, 0.8436, 0.9599], ["O", 0.4851, 0.2269, 0.8154], ["Al", 0.9789, 0.8172, 0.9014], ["O", 0.8758, 0.1687, 0.9608], ["Al", 0.6724, 0.8631, 0.81], ["O", 0.0353, 0.4763, 0.6551], ["Al", 0.0957, 0.6661, 0.8824], ["O", 0.348, 0.2198, 0.7579], ["Sc", 0.1875, 0.5358, 0.7526], ["O", 0.456, 0.8813, 0.9101], ["Al", 0.3724, 0.5154, 0.8209], ["O", 0.3564, 0.142, 0.9587], ["O", 0.3374, 0.1818, 0.6529], ["O", 0.0479, 0.3356, 0.8157], ["O", 0.0478, 0.0348, 0.8123], ["Al", 0.8539, 0.2636, 0.7335], ["O", 0.7472, 0.343, 0.7484], ["Al", 0.9868, 0.9158, 0.7801], ["O", 0.9018, 0.7401, 0.7604], ["O", 0.9989, 0.7584, 0.8663], ["Al", 0.5694, 0.3931, 0.8322], ["O", 0.7792, 0.1963, 0.8042], ["Al", 0.529, 0.1741, 0.9452], ["Al", 0.3287, 0.3899, 0.9351], ["O", 0.6982, 0.4968, 0.9131], ["O", 0.672, 0.3268, 0.9602], ["O", 0.479, 0.4856, 0.9571], ["Al", 0.143, 0.6755, 0.9421], ["Sc", 0.877, 0.5767, 0.8337], ["O", 0.4602, 0.446, 0.8497], ["Al", 0.1231, 0.1239, 0.8906], ["O", 0.7954, 0.6264, 0.9602], ["O", 0.5007, 0.0906, 0.7629], ["O", 0.5089, 0.0167, 0.8513], ["O", 0.1488, 0.7075, 0.7589], ["Al", 0.1764, 0.1616, 0.669], ["O", 0.7485, 0.0752, 0.7396], ["Al", 0.0213, 0.1655, 0.949], ["Sc", 0.7624, 0.9079, 0.8841], ["Al", 0.4894, 0.7587, 0.6782], ["O", 0.0162, 0.5357, 0.8553], ["O", 0.9835, 0.981, 0.8686], ["O", 0.2865, 0.2583, 0.908], ["Sc", 0.281, 0.1504, 0.8026], ["O", 0.0041, 0.6798, 0.9168], ["Sc", 0.6481, 0.6475, 0.9273], ["Al", 0.4866, 0.8538, 0.9464], ["O", 0.552, 0.9195, 0.6979], ["Al", 0.3311, 0.9091, 0.8425], ["O", 0.0001, 0.1603, 0.9117], ["O", 0.1801, 0.3216, 0.9595], ["Al", 0.8819, 0.2312, 0.9019], ["O", 0.5125, 0.699, 0.8162], ["O", 0.5235, 0.23, 0.7069], ["O", 0.8192, 0.3159, 0.6972], ["Al", 0.834, 0.5065, 0.9392], ["O", 0.0057, 0.7786, 0.812], ["O", 0.133, 0.7771, 0.6532], ["Al", 0.1663, 0.7926, 0.725], ["O", 0.5701, 0.9232, 0.7905], ["O", 0.3386, 0.3664, 0.7997], ["O", 0.7386, 0.8054, 0.7263], ["Al", 0.706, 0.3736, 0.7126], ["Al", 0.1132, 0.2099, 0.7293], ["O", 0.9093, 0.5003, 0.7971], ["O", 0.0545, 0.9923, 0.6535], ["Al", 0.5552, 0.0341, 0.8888], ["Al", 0.0812, 0.4235, 0.8492], ["O", 0.2771, 0.5709, 0.7919], ["Sc", 0.3718, 0.6811, 0.8881], ["O", 0.1989, 0.158, 0.705], ["O", 0.6105, 0.8047, 0.9581], ["O", 0.4844, 0.6273, 0.6974], ["Al", 0.8492, 0.7262, 0.7241], ["O", 0.6341, 0.3469, 0.6536], ["O", 0.7653, 0.9531, 0.8407], ["O", 0.7575, 0.5484, 0.7177], ["O", 0.8286, 0.8108, 0.9132], ["O", 0.5538, 0.1824, 0.9063], ["Al", 0.6912, 0.3581, 0.8933], ["Al", 0.1537, 0.8056, 0.7894], ["Sc", 0.5817, 0.1112, 0.8053], ["Sc", 0.7703, 0.5239, 0.77], ["O", 0.3233, 0.9506, 0.7216], ["O", 0.9931, 0.2455, 0.709], ["O", 0.542, 0.532, 0.754], ["O", 0.5207, 0.0196, 0.9613], ["Al", 0.4945, 0.1994, 0.6691], ["Al", 0.551, 0.6665, 0.7326], ["O", 0.0554, 0.0323, 0.9622], ["Sc", 0.5283, 0.9523, 0.7424], ["O", 0.3111, 0.8313, 0.8068]]}, "definitions": "The barrier for holes is the channel's valence edge less the insulator's, and that for electrons is the insulator's conduction edge less the channel's. By our own rule, the glass's valence edge passes over one filled level for every 20 anions, which in oxides usually puts it 0.2 to 0.7 eV under the highest, and with nitrogen can put it further. Its conduction edge passes over up to as many empty levels that are spread over fewer than ten atoms.", "run_times": ["r²SCAN and HSE06 on the channel's crystal (4 atoms): 11 s on 16 vCPUs (Intel Xeon).", "melt, quench and vibrations of the glass with PET-MAD, 6 runs (125 atoms): 2,991 to 3,122 s each on 4 vCPUs (AMD EPYC).", "r²SCAN relaxation of the glass in the DFT code, 6 runs (125 atoms): 108 to 453 s each on 16 vCPUs (AMD EPYC, Intel Xeon).", "levels of the glass in the DFT code, once with HSE06 and twice with dielectric-dependent PBE0, 6 runs (125 atoms): 178 to 411 s each on 16 vCPUs (AMD EPYC, Intel Xeon).", "melt and quench of the insulator on the channel with PET-MAD, 10 runs (302 atoms): 1,037 to 1,952 s each on 16 vCPUs (AMD EPYC, Intel Xeon).", "r²SCAN relaxation of the stack in the DFT code, 10 runs (392 atoms): 285 to 1,495 s each on 16 vCPUs (AMD EPYC, Intel Xeon)."]}